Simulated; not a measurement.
{"formula": "Cs3Tb2DyS6", "space_group": "C2/m", "property": "point defect", "of": {"defect": "Cs vacancy", "site": ["Cs", "4g", 0, 0.3331, 0]}, "method": {"name": "HSE06 supercell at one k-point, with the atoms held where r²SCAN+rVV10 left them after a search in PBEsol, and corrected for its size", "program": "VASP 6.6.1, with our DFT code for the band gap and the permittivities, and pydefect 0.10.1 for the correction", "known_error": "This sort of defect wasn't checked systematically, but donors' levels deeper than 0.1 eV were 0.3 eV from measured ones on average, and anion vacancies' 0.5 eV; it binds localised holes less deeply than our study in r²SCAN, by up to 2 eV in the widest gaps."}, "notes": ["The remaining notes are on the crystal's structure and ground state.", "Tb and Dy are calculated as trivalent, with their 4f electrons held in the core, so those moments and levels are left out. Their PAW files are pslibrary's, regenerated with an added f projector that was set by agreement with VASP.", "The gap in r²SCAN+rVV10 is usually too narrow, but the 4f levels that are left out, above all Pr's and Tb's, can really lie inside a wide gap, and make the real one narrower still."], "caution": "Some of these results are doubtful; see the notes after them.", "values": {"host_band_gap_eV": 2.99, "stable_charges": [0, -1], "further_charges_may_be_stable": true, "transition_levels": [{"charges": "0/-1", "above_valence_band_eV": null, "below_conduction_band_eV": null}]}, "structure": {"cell": {"a": 7.043, "b": 12.2, "c": 8.36, "beta": 106.31}, "sites": [["Cs", "2a", 0, 0, 0], ["Cs", "4g", 0, 0.3331, 0], ["Tb", "4h", 0, 0.1666, 0.5], ["Dy", "2d", 0, 0.5, 0.5], ["S", "4i", 0.2291, 0, 0.6835], ["S", "8j", 0.2271, 0.334, 0.6833]], "relaxed_in": "r²SCAN+rVV10", "starting_structure": "a calculated one from the Alexandria database"}, "ground_state": {"method": "r²SCAN+rVV10", "program": "our DFT code", "energy_above_hull_meV_per_atom": 3, "magnetic_order_without_4f_moments": "none"}, "notes_on_the_results": {"notes": ["Charges from +1 to −1 were calculated, in a supercell of 48 atoms whose images lie 11.7 Å apart. There, at one mean-value k-point, away from Γ, VASP relaxed six defect structures with PBEsol, and then, with r²SCAN+rVV10, the best at each charge that the defect held. A relaxation stops, often at its first step in the second functional, once it is predicted to gain under 4 meV more in the first or 8 meV in the second, and that gain is counted. One that runs out of steps may have up to 50 meV left. The size correction (after Kumagai and Oba) uses a static permittivity of 8.8 to 13.4 by axis. Of two sites it is on the one that is lowest at a charge of −1, by 0.00 eV in PBEsol. Its other charges were started only there, and on another site its levels may differ.", "VASP then ran HSE06 on two of the defect's structures and on the perfect cell, with the atoms held. Those are the states that were stable in r²SCAN or might become so, and the hybrid hasn't tested any other charge. The valence-band top is the perfect cell's highest level, moved by r²SCAN's step from its k-point to the true top, and the gap of 3.0 eV is HSE06's by our DFT code. The 4f electrons of Tb and Dy are held in the core, so any band edge, level or trapping that they would bring is left out.", "As the Fermi level rises through the gap, the defect's charge goes from 0 to −1. (0/−1) isn't settled: at a charge of 0, the study in r²SCAN, with self-interaction taken out, traps its hole, and the hybrid binds it less than that study does, and by under 0.6 eV if at all, on a structure from that study. It isn't known whether the defect can turn positive.", "Counting from the valence-band top, the study from r²SCAN+rVV10's energies, in the same gap, has (0/−1) at 0.35 eV. That study's energy at a charge of 0 isn't plain r²SCAN's, whose self-interaction tends to spread a carrier. The trapped hole's energy is taken from its orbital, as calculated in the same structure without that carrier.", "At a charge of −1, its 6 nearest S (at first 3.46 Å away) move about 0.05 Å outwards, and its 6 nearest Cs (at first 4.07 Å away) move about 0.15 Å inwards.", "With self-interaction taken out, the study in r²SCAN traps a hole 0.35 eV from the valence-band top, at a charge of 0. Methods can differ by half an eV or more on such a carrier, even on one structure.", "These further numbers aren't settled. A state at a charge of 0 isn't counted, since a carrier is bound less than in r²SCAN with its self-interaction taken out. If it is counted, then by HSE06's own states, at 0 and −1, (0/−1) lies 0.06 eV above the valence-band top.", "No starting structure put a second hole into the first one's distortion, so a state with two may lie lower than any here, which would deepen its level or add one.", "HSE06 often makes so wide a gap too narrow, by a few tenths of an eV or, in the widest, by over 2 eV, so levels may lie further from one edge or both than is given, and one just inside the true gap may be missed."]}, "run_times": {"this_property": ["Our DFT code, r²SCAN single point, 2 runs (12 atoms): 14 s (30 k-points) and 31 s (108 k-points) on 4 vCPUs (Intel Xeon).", "Our DFT code, r²SCAN single point with band energies, 2 runs (12 atoms, 30 k-points): 10 s (bands at 51 k-points) and 17 s (bands at 77 k-points) on 16 vCPUs (Intel Xeon).", "Our DFT code, r²SCAN single point with band energies, 2 runs (12 atoms): 23 s (4×4×4 k-mesh, bands at 4 k-points) and 28 s (30 k-points, bands at 36 k-points) on 4 vCPUs (Intel Xeon).", "Our DFT code, HSE06 single point with band energies (12 atoms, 30 k-points, bands at 3 k-points): 3.1 min on 16 vCPUs (Intel Xeon).", "Our DFT code, r²SCAN DFPT Γ-point phonons, permittivity and Born charges with their ground state (12 atoms, 48 k-points, 4×4×4 k-mesh for the field's response in a reduced basis, 288-point k-mesh for the sum of the electric susceptibility): 9.8 min on 16 vCPUs (Intel Xeon).", "pydefect, finite-size charge corrections, 12 runs: 1 to 2 s each on 4 vCPUs (AMD EPYC), summing to 15 s.", "Its runs, timed or not, include those on the perfect crystal, and the semilocal search for the defect's structures."]}}